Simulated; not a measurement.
{"formula": "K2SnCl4·H2O", "space_group": "Pnma", "property": "large polarons", "method": {"name": "r²SCAN, by Fröhlich's model and Feynman's solution of it, from the band masses, the Born charges and the vibrations at Γ", "program": "dft", "known_error": "In our tests on six simple semiconductors and halides, the electrons' coupling lay within 20% of the value that follows from measurements in five (listed by Devreese, arXiv:cond-mat/0004497) and was half of it in CuCl (whose measured phonon we took from memory), and holes, edges of d or f bands and compounds of Pb, Bi or Po weren't tested."}, "notes": ["Spin–orbit coupling is left out. Where an edge is made of the levels of Sn, other than s levels, it can change that carrier's mass severalfold, and the other values change with the mass.", "Masses are in electron masses, at the polar phonons' energy from each band edge, and α is the Fröhlich coupling. The model leaves out short-range forces, which can trap a carrier whatever its α.", "Here k is in the reciprocal vectors of the cell that is given.", "The remaining notes are on the crystal's structure and ground state.", "The gap in r²SCAN is typically 20 to 30% too narrow, by our tests."], "values": {"electron_frohlich_coupling": null, "electron_polaron_binding_meV": null, "electron_polaron_mass_m_e": null, "hole_frohlich_coupling": null, "hole_polaron_binding_meV": null, "hole_polaron_mass_m_e": null, "mean_longitudinal_polar_phonon_meV": 24}, "structure": {"cell": {"a": 11.996, "b": 9.142, "c": 8.309}, "sites": [["K", "8d", 0.1856, 0.0189, 0.1411], ["Sn", "4c", 0.012, 0.25, 0.4923], ["O", "4c", 0.0434, 0.25, 0.0568], ["H", "4c", 0.0482, 0.25, 0.9405], ["H", "4c", 0.4639, 0.25, 0.4201], ["Cl", "4c", 0.27, 0.25, 0.4088], ["Cl", "4c", 0.3068, 0.25, 0.9024], ["Cl", "8d", 0.0564, 0.0544, 0.7062]], "relaxed_in": "r²SCAN", "starting_structure": "a measured one from the Crystallography Open Database"}, "ground_state": {"method": "r²SCAN", "program": "dft", "energy_above_hull_meV_per_atom": 0, "magnetic_order": "none"}, "notes_on_the_results": {"notes": ["ε∞ is 2.90 and ε₀ is 9.95, and 1/ε∞ − 1/ε₀, as a mean over directions, is 0.242. The longitudinal polar modes that screen most lie between 11 and 51 meV. One mean stands for them only roughly.", "Electrons, at a point near k = (0, 0, 0.25): the conductivity mass is 1.2, and α uses ⟨√m⟩² = 1.5. Summed over the polar modes, α is 7.21, and with a mean phonon of 24 meV the length √(ħ/2mω) is 10.5 Å. The polaron is bound by 202 meV, and its mass is 72. With the band's anisotropy, the coupling is taken to add to the polaron's mass as α = 8.94 would in a round band. By direction and band, the masses run from about 0.57 to 3.4 or more, so one mass stands for them only roughly. The polaron's binding and mass are unsure, since so strongly coupled a carrier may well trap itself and hop, which a large polaron's model doesn't describe. None of these numbers for the electrons counts as a value, since in r²SCAN another valley at the zone-boundary point k = (0.5, 0, 0.5), or a flat stretch of the band, lies within 0.05 eV of their edge, and the model leaves that out.", "Holes, at a point near k = (0.06, 0.39, 0.04): the conductivity mass is 4.5, and α uses ⟨√m⟩² = 8.1, over 2 bands. Summed over the polar modes, α is 17.01, and with a mean phonon of 24 meV the length √(ħ/2mω) is 4.4 Å. The polaron is bound by 810 meV, and its mass is 36000. With the band's anisotropy, the coupling is taken to add to the polaron's mass as α = 25.61 would in a round band. The bands' mixing, which is left out, would make the polaron heavier. By direction and band, the masses run from about 5.2 to 110 or more, so one mass stands for them only roughly. The polaron's binding and mass are unsure, since so strongly coupled a carrier may well trap itself and hop, which a large polaron's model doesn't describe. None of these numbers for the holes counts as a value, since their band is so far from a parabola that the fitted conductivity mass may be far too light."]}, "run_times": {"this_property": ["r²SCAN DFPT Γ-point phonons, permittivity and Born charges with their ground state (40 atoms, 18 k-points, further k-points of its own for the field's response): 2.2 min on 16 vCPUs (AMD EPYC).", "r²SCAN single point with band energies, 6 runs (40 atoms, 18 k-points): from 7 s (bands at 4 k-points) to 85 s (bands at 393 k-points) on 16 vCPUs, summing to 3.0 min.", "Together these used 83 vCPU-minutes."]}}